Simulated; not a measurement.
{"formula": "Ba5SrO6", "space_group": "C2/m", "property": "barrier to an ion's migration", "of": {"ion": "O", "charge": -2, "mechanism": "vacancy", "path": "the easiest that leads in all three directions"}, "method": {"name": "r²SCAN in a supercell, on paths from nudged elastic bands in the learned potential PET-MAD", "program": "The DFT code, with UPET 0.3.1 and ASE 3.30 for the paths", "known_error": "For doubly charged ions in crystals without moments we have compared only four barriers with measurements, which plain r²SCAN missed by 0.1 to 0.3 eV, three of them too low."}, "notes": ["The barrier is the least energy, above the lowest form of one isolated vacancy, at which the hops that were found join into one network in three directions. The energy to make the vacancy, its binding to other defects, and zero-point motion are left out.", "The supercell has 60 atoms and repeats every 11.0 Å, with the crystal's lattice held. The vacancy is made by removing O²⁻, against a uniform background charge, so no polaron goes with it.", "The potential's own figures come from structures that the learned potential PET-MAD relaxed and DFT didn't. The potential was trained on r²SCAN, and has no notion of charge.", "An element's sites are numbered in the order in which the structure lists them.", "The search follows a limited number of forms and hops, and can miss a lower path.", "Fixed settings of the search for hops, unless a run says otherwise: BFGS relaxes the defect's forms to 0.015 eV/Å or for 150 steps, whichever comes first. Each hop is first relaxed halfway along, in up to 5 of the roomiest ways past the atoms in between. Only hops that may bear on a barrier, and a few more, get a band, by one of those ways. Another way gets one only if its middle lies below that band's top, so a lower way can be missed. A band starts with 5 to 9 images between its ends, and has springs of 1 eV/Å² and the improved tangent. FIRE moves it to 0.3 eV/Å or for 25 steps, and then, with its top image climbing and looser limits for the others, to 0.04 eV/Å or for 80 steps. A band that passes a resting place is split there. A top image that hasn't settled is then moved on its own, by BFGS. A hop is given up if its ends relax to other places, if over 0.12 eV/Å is left on its top image, or if an atom jumps over 2.2 Å between images. In a larger cell BFGS relaxes each form and saddle to 0.01 eV/Å or for 110 steps, with a saddle kept from moving along its unstable mode, or along its band if none is found. It counts as lost there if its fastest atom's distance to one of its 4 nearest neighbours changes by over 0.3 Å. Any band still running 120 minutes into the search is stopped, and so is any relaxation at 180 minutes.", "Fixed settings of the denser bands in PET-MAD: up to 12 hops that still have no saddle, and may decide the easiest path or the barrier that was asked for, get such bands from two starts, and keep the lower. Those have 7 to 35 images between their ends, whatever number the run has set, and springs of 5 eV/Å². FIRE moves them whole for up to 250 steps, and only then do their top images climb, by BFGS. They are given up 220 minutes into the search, and in this potential the search's other two limits on time are 180 minutes longer than usual.", "Fixed settings of DFT's correction of a hop: it takes up to 10 quasi-Newton steps, which start from the potential's force constants and move no atom over 0.2 Å. They end once the next is predicted to change the energy by under 0.02 eV, or 0.06 after the last that is allowed, and that change is added. A saddle whose first forces reach 0.15 eV/Å (rms) is also tested by a step off it, if any step is left.", "The remaining notes are on the crystal's structure and ground state.", "The gap in r²SCAN is typically 20 to 30% too narrow, by our tests."], "caution": "Some of these results are doubtful; see the notes after them.", "structure": {"cell": {"a": 6.717, "b": 11.636, "c": 6.706, "beta": 109.49}, "sites": [["Ba", "2a", 0, 0, 0], ["Ba", "4g", 0, 0.3355, 0], ["Ba", "4h", 0, 0.1672, 0.5], ["Sr", "2d", 0, 0.5, 0.5], ["O", "4i", 0.2611, 0, 0.7452], ["O", "8j", 0.2415, 0.3398, 0.7439]], "relaxed_in": "r²SCAN", "starting_structure": "a calculated one from the Alexandria database"}, "values": {"barrier_in_all_three_directions_eV": 0.99, "hops_calculated_in_DFT": [{"between": "O2 and O2", "length_Å": 3.99, "saddle_above_the_lowest_form_eV": 0.84}, {"between": "O2 and O1", "length_Å": 3.77, "saddle_above_the_lowest_form_eV": 0.89}, {"between": "O2 and O1", "length_Å": 3.73, "direction": "in the ab plane", "saddle_above_the_lowest_form_eV": 0.91}, {"between": "O2 and O1", "length_Å": 3.91, "saddle_above_the_lowest_form_eV": 0.99}, {"between": "O2 and O2", "length_Å": 3.73, "direction": "along b", "saddle_above_the_lowest_form_eV": 0.99}, {"between": "O2 and O2", "length_Å": 3.76, "direction": "along [101]", "saddle_above_the_lowest_form_eV": 1.02}, {"between": "O2 and O2", "length_Å": 3.96, "direction": "in the ab plane", "saddle_above_the_lowest_form_eV": 1.02}, {"between": "O2 and O2", "length_Å": 3.99, "direction": "along [101]", "saddle_above_the_lowest_form_eV": 1.05}, {"between": "O2 and O1", "length_Å": 3.95, "direction": "in the ab plane", "saddle_above_the_lowest_form_eV": 1.1}, {"between": "O2 and O1", "length_Å": 3.96, "direction": "along b", "saddle_above_the_lowest_form_eV": 1.22}, {"between": "O2 and O2", "length_Å": 3.92, "saddle_above_the_lowest_form_eV": 1.24}], "energy_above_the_lowest_form_eV": {"O2": 0.0, "O1": 0.04}, "neighbours_of_the_moving_ion": {"at_the_limiting_saddle": "3 Ba at 2.37 to 2.77 Å, 1 more Ba at 2.78 Å and 2 O at 3.20 Å", "nearest_other_atom_there": "O at 3.76 Å", "nearest_Ba_there_had_they_not_moved": "1.99 to 2.93 Å", "nearest_Ba_when_it_is_on_its_lattice_site": "5 at 2.71 to 2.83 Å"}, "by_the_learned_potential_alone": {"barrier_in_all_three_directions_without_size_correction_eV": 1.17, "energies_along_the_limiting_hop_without_size_correction_eV": [0.0, 0.23, 0.7, 1.08, 1.17, 1.1, 0.82, 0.33, 0.05], "limiting_hop_bows_by_Å": 0.7}}, "ground_state": {"method": "r²SCAN", "program": "dft", "energy_above_hull_meV_per_atom": 13, "magnetic_order": "none"}, "notes_on_the_results": {"notes": ["As the potential relaxes it in this supercell, without DFT, the vacancy is lowest at O2. It is 0.05 eV higher at O1.", "The barrier isn't corrected for the strain between the defect and its periodic copies, which is often worth 0.1 eV. The potential's correction, from a cell of 300 atoms (17.8 Å), wasn't applied, since its energies shift there against each other by up to 0.23 eV, which is more than strain would explain, so the cell's size may matter more than usual. With the larger cell's energies, the potential's own barrier would go from 1.17 to 1.02 eV. No elastic band was run there, and its forms and saddles were only relaxed again, so one of them may have turned into another. By a sum over point charges, the charge's interaction with its copies makes the barrier too high by about 0.6 eV divided by the static permittivity, which wasn't calculated.", "On the potential's vacancy and saddle, r²SCAN found forces of 0.11 eV/Å (rms). Relaxing them in r²SCAN moved atoms by up to 0.09 Å. That took 1 step for the vacancy and 1 step for the saddle.", "Of 21 candidate hops, the potential has a finished band for 13. With no correction for the cell's size, it has the limiting hop's top at 1.17 eV. The lowest hops that this calculation left to the potential are one from O1 to O1, of 3.83 Å along [101], with its top at 1.57 eV; one from O1 to O1, of 3.93 Å along [101], at 1.75 eV. Those with no finished band include one from O2 to O1, of 5.56 Å, whose roughly relaxed middle lies at 3.77 eV.", "The easiest path, which crosses the crystal along b, takes 0.89 eV, by a calculation that rests partly on structures which only the potential relaxed.", "In the supercell the potential has 1.23 eV for the saddle that limits its own easiest path, and on the same structures, with no atom moved, a second potential, PET-OMat, has 1.45 eV."]}, "run_times": {"this_property": ["The learned potential PET-MAD, relaxations and nudged elastic bands for a vacancy's hops, then single points of the smaller cell in PET-OMat (59 atoms, at least 13 paths, minima and saddles relaxed again with 299 atoms): 5.7 min on 16 vCPUs (AMD EPYC).", "The learned potential PET-MAD, finite-difference Hessian to precondition DFT's steps, 13 runs (59 atoms): 36 to 65 s each on 4 vCPUs (AMD EPYC), summing to 10 min.", "r²SCAN single point, 26 runs (59 atoms, 1 k-point, charged cell): 18 to 61 s each on 4 vCPUs (Intel Xeon), summing to 15 min.", "Together these used 3.2 vCPU-hours."]}}